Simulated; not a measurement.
{"formula": "Ca3Ag2Sn2P4", "space_group": "P-3m1", "property": "band gap", "method": {"name": "HSE06, without phonons or spin–orbit coupling, but for the values that name the coupling", "program": "dft", "known_error": "In our tests HSE06 closed several narrow gaps, of up to 0.3 eV, and an optical one of 0.75 eV. A zero can also be false where the real crystal has a lower symmetry."}, "structure": {"cell": {"a": 4.188, "c": 16.961}, "sites": [["Ca", "1a", 0, 0, 0], ["Ca", "2c", 0, 0, 0.2317], ["Ag", "2d", "1/3", "2/3", 0.1171], ["Sn", "2d", "1/3", "2/3", 0.5876], ["P", "2d", "1/3", "2/3", 0.3331], ["P", "2d", "1/3", "2/3", 0.8855]], "relaxed_in": "r²SCAN+rVV10", "starting_structure": "a calculated one, made by putting other elements into a structure from the Materials Project or the Crystallography Open Database and relaxing it with the learned potential PET-OMat"}, "values": {"band_gap_eV": 0.0, "band_gap_with_spin_orbit_eV": 0.0}, "ground_state": {"method": "r²SCAN+rVV10", "program": "dft", "energy_above_hull_meV_per_atom": 67, "band_gap_eV": 0.0, "band_gap_with_spin_orbit_eV": 0.0, "magnetic_order": "none"}, "notes_on_the_results": {"notes": ["The valence and conduction bands overlap, by at least 0.14 eV.", "When HSE06 is made self-consistent with spin–orbit coupling, any gap is still under 0.05 eV."]}, "run_times": {"this_property": ["HSE06 single point with band energies (11 atoms, 98 k-points, bands at 5 k-points): 1.9 min on 16 vCPUs (AMD EPYC).", "HSE06+SOC single point with band energies (11 atoms, 98 k-points, bands at 1 k-point): 5.8 min on 32 vCPUs (AMD EPYC).", "Together these used 3.6 vCPU-hours."]}}